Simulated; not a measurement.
{"formula": "Cs4BiSbCl12", "space_group": "I4_1/amd", "property": "lattice thermal conductivity", "of": {"temperature_K": 300}, "method": {"name": "the phonons' Boltzmann equation with three-phonon, four-phonon and isotope scattering, and wave-like tunnelling between branches, on forces from r²SCAN+rVV10", "program": "The DFT code, phono3py 4.13 and FourPhonon 1.3, with our own scripts for the force constants", "known_error": "In our test of r²SCAN near 300 K on 7 crystals with such strongly damped phonons, it was typically a factor of 1.4 from the measured value, and mostly too low."}, "notes": ["The crystal is taken as perfectly ordered, and any mixing of its elements on one kind of site, as in a solid solution, would usually lower the conductivity, and greatly if their masses differ widely.", "The conductivity is a mean over directions, for the perfect lattice as it is at 0 K, whether or not that survives to this temperature.", "The force constants were fitted to the forces in 40 randomly displaced supercells, with Born charges found by perturbation theory with r²SCAN.", "The strongest bonds set the cubic forces' share, which says little of a loosely held atom.", "The carriers' medians are weighted by the heat that each mode carries, and that of the free path needn't be the product of the other two. These medians follow whichever modes still carry the heat, so more scattering can raise them.", "Branches are counted from the lowest at each wavevector.", "The phonons' mesh has 150 wavevectors, and a listed mode's share of the heat is that of all its equivalent wavevectors together. The modes nearest Γ also stand for the longer waves that the mesh misses, so their shares, and those of the lowest frequencies, depend on the mesh.", "Tunnelling between branches is in the conductivity, and is left out of the shares of the heat and of the medians.", "An element's sites are numbered in the order in which the structure lists them.", "Wavevectors q are in the reciprocal axes of the conventional cell.", "The vibrations are calculated without spin–orbit coupling, which can shift them with such heavy atoms."], "caution": "Some of these results are doubtful; see the notes after them.", "values": {"conductivity_W_per_m_K": 0.37, "conductivity_by_axis_W_per_m_K": {"a": 0.36, "b": 0.36, "c": 0.41}, "isotopically_pure_conductivity_W_per_m_K": 0.38, "conductivity_in_100_nm_grains_W_per_m_K": 0.34, "conductivity_by_axis_within_one_100_nm_grain_W_per_m_K": {"a": 0.33, "b": 0.33, "c": 0.36}, "frequency_below_which_heat_is_carried_in_100_nm_grains_cm-1": {"50%": 21, "90%": 49}, "percent_of_heat_by_the_lowest_three_branches_in_100_nm_grains": 68, "lattice_thermal_diffusivity_mm2_per_s": 0.29, "isochoric_heat_capacity_MJ_per_m3_K": 1.28, "heat_carriers": {"median_free_path_nm": 11, "median_speed_km_per_s": 1.3, "median_lifetime_ps": 7.3, "percent_of_heat_capacity_that_carries_half_the_heat": 0.54}, "frequency_below_which_heat_is_carried_cm-1": {"50%": 21, "90%": 45}, "percent_of_heat_by_frequency_cm-1": {"0 to 20": 46, "20 to 40": 42, "40 to 60": 6, "60 to 80": 1, "80 to 100": 0, "100 to 120": 0, "120 to 140": 1, "over 140": 5}, "percent_of_heat_by_branch": {"1": 22, "2": 18, "3": 33, "4": 5, "5": 4, "6": 2, "7 to 108": 17}, "modes_that_carry_the_most_heat": [{"branch": 3, "at": "q = (1/5, 0, 1/3)", "equivalent_wavevectors": 8, "frequency_cm-1": 21, "speed_km_per_s": 2.4, "lifetime_ps": 9.7, "percent_of_heat": 7.4}, {"branch": 3, "at": "q = (1/5, 0, 0)", "equivalent_wavevectors": 4, "frequency_cm-1": 15, "speed_km_per_s": 2.2, "lifetime_ps": 16, "percent_of_heat": 6.9}, {"branch": 3, "at": "q = (0, 0, 1/3)", "equivalent_wavevectors": 2, "frequency_cm-1": 13, "speed_km_per_s": 2.5, "lifetime_ps": 34, "percent_of_heat": 6.7}, {"branch": 3, "at": "q = (1/5, 1/5, 1/3)", "equivalent_wavevectors": 8, "frequency_cm-1": 27, "speed_km_per_s": 2.2, "lifetime_ps": 7.4, "percent_of_heat": 4.3}, {"branch": 1, "at": "q = (1/5, 0, 1/3)", "equivalent_wavevectors": 8, "frequency_cm-1": 10, "speed_km_per_s": 1.2, "lifetime_ps": 21, "percent_of_heat": 4.2}, {"branch": 3, "at": "q = (1/5, 1/5, 0)", "equivalent_wavevectors": 4, "frequency_cm-1": 23, "speed_km_per_s": 2.2, "lifetime_ps": 8.9, "percent_of_heat": 2.9}, {"branch": 1, "at": "q = (1/5, 0, 0)", "equivalent_wavevectors": 4, "frequency_cm-1": 10, "speed_km_per_s": 1.5, "lifetime_ps": 14, "percent_of_heat": 2.8}, {"branch": 2, "at": "q = (1/5, 0, 1/3)", "equivalent_wavevectors": 8, "frequency_cm-1": 13, "speed_km_per_s": 1.6, "lifetime_ps": 8.0, "percent_of_heat": 2.6}], "heat_capacity_weighted_anharmonic_linewidth_percent_of_frequency": 7.1, "that_linewidth_without_four_phonon_scattering_percent": 4.7, "cubic_forces_at_classical_thermal_displacements_percent_of_harmonic": 24, "four_phonon_percent_of_heat_carrying_phonons_scattering": 12, "tunnelling_percent_of_conductivity": 37}, "structure": {"origin_choice": 2, "cell": {"a": 10.331, "c": 20.942}, "sites": [["Cs", "16f", 0.2304, 0, 0], ["Bi", "4a", 0, 0.75, 0.125], ["Sb", "4b", 0, 0.25, 0.375], ["Cl", "8e", 0, 0.25, 0.004], ["Cl", "8e", 0, 0.25, 0.2603], ["Cl", "16h", 0, 0.0119, 0.1302], ["Cl", "16h", 0, 0.0178, 0.3759]], "relaxed_in": "r²SCAN+rVV10", "starting_structure": "a calculated one from the Materials Project"}, "ground_state": {"method": "r²SCAN+rVV10", "program": "dft", "energy_above_hull_meV_per_atom": 0, "magnetic_order": "none"}, "notes_on_the_results": {"notes": ["The conductivity would be 10% higher without four-phonon scattering, and 1% higher in the relaxation-time approximation.", "Our own correction for the longest sound waves, which phono3py's mesh samples poorly, gives 11% of the conductivity.", "The grains' walls are taken to scatter every phonon. The conductivity in grains includes 0.14 W/(m K) of tunnelling, which was calculated again with the walls' scattering added to the modes' widths. The values by axis within one grain include tunnelling.", "Tunnelling isn't calculated again for the mean values without four-phonon scattering and with one isotope of each element, but is held at 0.14 W/(m K).", "By the fitted force constants, the lowest optical mode at Γ is 38 cm⁻¹, moving the atoms mostly perpendicular to c, with 33% of its kinetic energy on Cs, 31% on Bi and 26% on Cl; and the lowest mode of the waves that double the cell, at q = (1/2, 0, 1/2), is 21 cm⁻¹, with 42% of its kinetic energy on Cs, 28% on Bi and 27% on Cl (14% on Cl3). Under 40 cm⁻¹ the fit can be off by tens of cm⁻¹, and can hide a weak instability. A mode can be low because its atoms are heavy, so these shares needn't show which atom is held most loosely.", "At 300 K its phonons are strongly damped. Heat then also shifts their frequencies, which is left out, and can change the value by a third or more.", "A separate calculation of its harmonic spectrum, by frozen waves, found no imaginary mode at its own wavevectors.", "The remaining notes are on the crystal's structure and ground state.", "The ground state's band edges weren't searched for again with spin–orbit coupling, so its gap with that may be too wide.", "Spin–orbit coupling narrows the gap in r²SCAN+rVV10 little, if at all. In our tests on such compounds of Pb, Bi or Po, that gap was typically 20 to 30% narrower than HSE06's, which may itself be too wide."]}, "run_times": {"this_property": ["Drawing of randomly displaced supercells: 1 s on 4 vCPUs (AMD EPYC).", "r²SCAN+rVV10 single point, 44 runs: from 19 s (108 atoms, 2 k-points) to 1.8 min (180 atoms, 4 k-points) on 16 vCPUs (AMD EPYC), summing to 35 min.", "r²SCAN DFPT permittivity and Born charges with their ground state (36 atoms, 3×3×3 k-mesh, further k-points of its own for the field's response): 41 s on 16 vCPUs (AMD EPYC).", "phono3py and FourPhonon, phonon Boltzmann transport with three-phonon scattering and randomly sampled four-phonon processes, after a fit of force constants to given forces (36 atoms, 150 three-phonon q-points): 4.8 min on 16 vCPUs (AMD EPYC).", "Together these used 11 vCPU-hours."]}}